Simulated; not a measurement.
{"formula": "Ba3NF3", "space_group": "P2_1/m", "property": "point defect", "of": {"defect": "O on F's site", "site": ["F", "2e", 0.0103, 0.25, 0.108]}, "method": {"name": "r²SCAN supercell at one k-point, searched from several starting structures in PBEsol, relaxed in VASP, given its energies by single points in our DFT code, corrected for its size, and set against HSE06's band edges", "program": "VASP 6.6.1 for the supercells' structures, with our DFT code for their energies, our DFT code for the band edges and the permittivity, and pydefect 0.10.1 for the correction", "known_error": "Twenty-four acceptors' levels were 0.26 eV from measured ones on average, and mostly too deep; formation energies were 0.5 eV off for Schottky and Frenkel pairs, nearly all in halides, and a like calculation of neutral oxygen vacancies was 0.8 eV off. All those tests but the oxygen vacancies' had VASP's energies for the supercells, and not our DFT code's. The cells weren't relaxed again in our DFT code, which would usually change the energies only slightly."}, "notes": ["Only the nearest neighbours are listed, so longer bonds may be left out.", "The remaining notes are on the crystal's structure and ground state.", "The gap in r²SCAN is typically 20 to 30% too narrow, by our tests."], "caution": "Some of these results are doubtful; see the notes after them.", "structure": {"cell": {"a": 7.602, "b": 4.052, "c": 10.602, "beta": 102.14}, "sites": [["Ba", "2e", 0.0831, 0.25, 0.3677], ["Ba", "2e", 0.2247, 0.25, 0.9244], ["Ba", "2e", 0.5933, 0.25, 0.3453], ["N", "2e", 0.1675, 0.25, 0.657], ["F", "2e", 0.0103, 0.25, 0.108], ["F", "2e", 0.5544, 0.25, 0.0977], ["F", "2e", 0.6478, 0.25, 0.6053]], "relaxed_in": "r²SCAN", "starting_structure": "a calculated one from the Alexandria database"}, "values": {"host_band_gap_eV": 2.27, "stable_charges": [-1], "further_charges_may_be_stable": true, "transition_levels": [], "formation_energy_with_fermi_level_at_valence_band_top_eV": {"-1": 1.68}, "formation_energy_with_fermi_level_in_mid_gap_eV": 0.54, "growth_for_these_energies": {"chemical_potentials_from_elements_at_0_K_eV": {"O": -5.01, "F": -6.02}, "in_equilibrium_with": ["the phases into which the crystal would decompose, in its place", "solid BaF₂ from the Materials Project", "solid Ba₂NF from the Materials Project", "solid Ba₁₂N₇ from our own calculations", "solid BaO from the Materials Project"]}}, "ground_state": {"method": "r²SCAN", "program": "our DFT code", "energy_above_hull_meV_per_atom": 41, "magnetic_order": "none"}, "notes_on_the_results": {"notes": ["Charges from +1 to −1 were calculated, in a supercell of 56 atoms whose images lie 11.1 Å apart. There, at one mean-value k-point, away from Γ, VASP relaxed ten defect structures with PBEsol, and then, with r²SCAN, the best at each charge that the defect held. A relaxation stops, often at its first step in the second functional, once it is predicted to gain under 4 meV more in the first or 8 meV in the second, and that gain is counted. One that runs out of steps may have up to 50 meV left. The size correction (after Kumagai and Oba) uses a static permittivity of 14 to 37 by axis. Of three sites it is on the one that is lowest at a charge of −1, by 0.04 and 0.07 eV in PBEsol. Its other charges were started only there, and on another site its levels may differ.", "Aligned by the mean electrostatic potential, HSE06's valence-band top lies 0.49 eV below r²SCAN's, and its conduction-band bottom 0.25 eV above r²SCAN's, whose gap is 1.53 eV with the supercell's settings. Unless it is said below, a deep level stays put while those edges move, so its depth changes by that edge's shift.", "The formation energies and levels are from single points in our DFT code with r²SCAN, at the same k-point, on the structures that VASP relaxed: the perfect cell's and the defect's at a charge of −1, and also as the trapped hole distorts it. The elements' energies are our DFT code's too, as the chemical potentials are. The structures, the spins, the orbitals that decide which states count and the relaxation that follows a capture are VASP's. So are r²SCAN's own gap and band edges above, and the energy by which the perfect crystal traps a carrier, which therefore compares only roughly with the energies here.", "It isn't known whether the defect can turn positive.", "At a charge of −1, it has 4 Ba at 2.56 to 2.59 Å and 2 F at 3.13 Å, where F had 4 Ba at 2.67 to 2.79 Å and 2 F at 3.04 Å. At a charge of 0 the defect has the localised hole. 56% of its orbital is on one N, with 16% in all on two more N and 12% in all on two Ba nearby. The first N's 6 bonds to Ba, of 2.70 to 2.96 Å, lengthen by between 0.00 and 0.15 Å.", "By these energies the crystal can't form from F₂ and N₂ at 1000 K and 1 bar (−1.09 eV for F and −1.03 eV for N), so, of the growths that its competing phases allow, the one that needs the least of those gases is taken, whether or not it is the best. These energies put the crystal 41 meV per atom above its competing phases of other formulas, so it is taken as level with them, which narrows the chemical potentials' range or fixes them.", "The following capture's numbers are only for information, and aren't settled, since the energy of one of its two charges isn't. At a charge of 0 the defect can capture an electron from the conduction-band bottom, which frees 1.76 eV. The atoms then move, by 2.8 amu^½ Å in mass-weighted distance, and give 0.55 eV to phonons, so the emission peaks at 1.21 eV. Of that relaxation, 0.35 eV is the correction for the cell's size, mostly for the ions' polarisation beyond it. The motion and its forces are only those within the cell. By the forces that set off that motion, the phonons' mean energy is 32 meV, and so the Huang–Rhys factor is 17. That makes the band 0.31 eV wide at half its height in the cold, and 0.42 eV at 300 K. The two states' parabolas cross 0.66 eV up, which is the classical barrier to capture without light. Any error in HSE06's gap passes into these energies.", "A hole traps itself beside it by 0.53 eV, and in the perfect crystal by 0.48 eV, both by VASP, so the defect hardly binds it, and the energy and levels at a charge of 0 aren't counted.", "These numbers aren't settled, and are only for information. With the Fermi level at the valence-band top, the formation energy came out at 1.16 eV at a charge of 0. A localised carrier's energy is from an orbital of the distorted cell without it, and moves with its band edge from r²SCAN to HSE06. Counted from the valence-band top, the runs put the level (0/−1) at 0.52 eV.", "With the Fermi level less than 0.60 eV below the conduction-band bottom its energy is below zero, so it would form until it had pushed the Fermi level back."]}, "run_times": {"this_property": ["Our DFT code, r²SCAN single point (14 atoms, 30 k-points): 10 s on 4 vCPUs (Intel Xeon).", "Our DFT code, HSE06 single point with band energies (14 atoms, 30 k-points, bands at 5 k-points): 84 s on 16 vCPUs (AMD EPYC).", "Our DFT code, r²SCAN single point with band energies (14 atoms, 70 k-points, bands at 4 k-points): 17 s on 4 vCPUs (Intel Xeon).", "Our DFT code, r²SCAN DFPT Γ-point phonons, permittivity and Born charges with their ground state (14 atoms, 48 k-points, further k-points of its own for the field's response): 52 s on 16 vCPUs (AMD EPYC).", "pydefect, finite-size charge corrections, 16 runs: 2 to 4 s each on 4 vCPUs, summing to 46 s.", "Our DFT code, r²SCAN single point, 3 runs (56 atoms, 1 k-point): from 38 s to 4.9 min (charged cell) on 4 vCPUs (Intel Xeon), summing to 8.8 min.", "Our DFT code, r²SCAN single point with band energies (14 atoms, 70 k-points, bands at 14 k-points): 19 s on 4 vCPUs (Intel Xeon).", "Its runs, timed or not, include those on the perfect crystal, and any on an element, but not those behind its hull of competing phases."]}}